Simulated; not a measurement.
{"formula": "SnTa(PO4)3", "space_group": "R3c", "property": "refractive index and optical absorption", "method": {"name": "r²SCAN by independent particles, moved to HSE06's gap, without excitons, local fields, phonons or spin–orbit coupling", "program": "dft", "known_error": "In our tests on 54 crystals with direct gaps over 1.2 eV, it missed the refractive index measured below the gap by 3% on average, while Abbe numbers were about a quarter too high, and absorption near the edge was often only half the measured."}, "notes": ["The onsets share the error of HSE06's gap. In our tests on 35 oxides of early transition metals to which it gave over 4 eV, HSE06's gap was always wider than the measured one, mostly an edge of absorption, by 1.0 eV on average.", "The remaining notes are on the crystal's structure and ground state.", "In a wide-gap oxide of Ti, V, Nb, Ta, Mo or W, the gap in r²SCAN is typically 0 to 15% below the measured edge of absorption, by our tests."], "caution": "Some of these results are doubtful; see the notes after them.", "structure": {"cell": {"a": 8.667, "c": 22.494}, "sites": [["Sn", "6a", 0, 0, -0.0002], ["Ta", "6a", 0, 0, 0.212], ["P", "18b", 0.002, 0.2861, 0.1046], ["O", "18b", 0.0377, 0.2012, 0.7609], ["O", "18b", 0.0401, 0.2094, 0.0498], ["O", "18b", 0.1566, 0.4716, 0.1138], ["O", "18b", 0.1674, 0.4683, 0.826]], "relaxed_in": "r²SCAN", "starting_structure": "a calculated one from the Materials Project"}, "values": {"refractive_index_at_long_wavelengths": 1.66, "electronic_permittivity": 2.75, "refractive_index_at_589_nm": 1.68, "refractive_index_at_589_nm_by_polarisation": {"across c": 1.68, "along c": 1.67}, "birefringence_at_long_wavelengths": 0.006, "birefringence_at_589_nm": 0.007, "abbe_number": 42, "onset_of_direct_absorption_at_1_per_μm_eV": 5.67, "onset_above_band_gap_eV": 0.11, "onset_of_direct_absorption_at_10_per_μm_eV": 5.98, "direct_absorption_at_589_nm_per_μm": 0, "efficiency_of_an_ideal_solar_cell_0.5_μm_thick_by_direct_absorption_percent": 0.0}, "ground_state": {"method": "r²SCAN", "program": "dft", "energy_above_hull_meV_per_atom": 0, "magnetic_order": "none"}, "notes_on_the_results": {"notes": ["Every transition is moved up by 1.17 eV, which makes the least direct gap 5.61 eV, as in HSE06. The band gap in HSE06 is 5.56 eV, and without phonons nothing is absorbed between the two.", "The transition across r²SCAN's least direct gap, at Γ, is weak: its Kane energy 2|p|²/m is 0.12 eV, as a mean over polarisations (0.18 across c and 0.00 along c). That is summed over the 3 transitions within about 0.03 eV of the lowest. The first transition at that point whose mean Kane energy is 1 eV or more lies 0.65 eV higher.", "The polarisations' onsets lie close together: their spread, from where one reaches 1 per μm to where all do, is 0.01 eV.", "Up to 13 eV, the mean ε₂, smoothed, has peaks of 4.1 at 6.4 eV, 1.7 at 7.9 eV and 2.7 at 11.9 eV.", "Spin–orbit coupling, which is left out, narrows the least direct gap by 0.11 eV, and may move the onsets by as much."]}, "run_times": {"this_property": ["HSE06 single point with band energies (34 atoms, 16 k-points, bands at 2 k-points): 49 s on 16 vCPUs (AMD EPYC).", "r²SCAN single point with independent-particle optics, 2 runs (34 atoms, 50 k-points): 55 s (1 k-point for the optics, 69 empty bands) and 26 min (114 empty bands) on 4 vCPUs (AMD EPYC).", "Together these used 2.0 vCPU-hours."]}}